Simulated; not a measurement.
{"formula": "Hf3CoRhCuAl3", "space_group": "P-6", "property": "magnetic moments under pressure", "method": {"name": "r²SCAN, from cells of slightly less and more volume with the shape and atoms relaxed, at 0 K", "program": "dft", "known_error": "In our tests of r²SCAN on three strongly magnetic metals, the net moment's fall with pressure was within 12% of the measured one in two of them, but three times too small in YFe₂, and in 29 crystals whose d ln m/d ln V was 1 or more, another meta-GGA found no magnetic order in half, and typically differed by a factor of two in the rest."}, "notes": ["The values leave out spin–orbit coupling.", "The remaining notes are on the crystal's structure and ground state.", "r²SCAN puts the magnetic metals Cr, Fe and Co too low in energy beside many of their compounds, so one that has been made can seem unstable, most of all where that element is among its competing phases.", "r²SCAN can give a metal moments that are too large, or that the real one lacks, and can choose the wrong order."], "caution": "The crystal's structure or ground state is in some doubt; see the notes after the results.", "structure": {"cell": {"a": 7.109, "c": 3.302}, "sites": [["Hf", "3j", 0.0646, 0.3227, 0], ["Co", "1b", 0, 0, 0.5], ["Rh", "1d", "1/3", "2/3", 0.5], ["Cu", "1e", "2/3", "1/3", 0], ["Al", "3k", 0.4086, 0.3339, 0.5]], "relaxed_in": "r²SCAN", "starting_structure": "a calculated one from the Open Quantum Materials Database"}, "values": {"log_moment_slope_with_log_volume": 2.79, "hydrostatic_bulk_modulus_GPa": 154}, "ground_state": {"method": "r²SCAN", "program": "dft", "energy_above_hull_meV_per_atom": 2, "magnetic_order": "ferromagnetic", "kind_of_order_is_decided_in_this_method": false}, "notes_on_the_results": {"notes": ["With 2% less and more volume (steps of 0.02 in ln V), and the shape and atoms relaxed, in the same magnetic order, the pressure changes by +3.20 and −2.95 GPa, which is a bulk modulus of 154 GPa. Each 1% of volume changes a by 0.31% and c by 0.38%.", "The integral of the spin density's size, which is 0.16 μB per atom, changes by −5.48% when squeezed and by +5.69% when stretched, so d ln m/d ln V is 2.79. The net moment changes by −0.007 and +0.008 μB per formula unit.", "The remaining notes are on the crystal's structure and ground state.", "The magnetic order is undecided, since the lowest states are too close to rank with confidence."]}, "run_times": {"this_property": ["r²SCAN relaxation in a fixed cell, 7 runs (9 atoms, 735 k-points, spin-polarised): from 28 s to 40 s (both of those: 2 steps) on 16 vCPUs (AMD EPYC), summing to 4.1 min."]}}